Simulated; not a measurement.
{"formula": "Ca7MgZn2", "space_group": "I4/mmm", "property": "relaxed structure and formation energy", "method": {"name": "r²SCAN", "program": "dft", "known_error": "On alloys and other crystals with few anions or none in our tests, it missed measured formation enthalpies by 0.05 eV per atom and volumes by 1.5% on average. Its competing phases and elements may have used any of our builds. Put on one zero, their energies agreed within 0.13 meV per atom in nine of ten, but about one magnetic run in fifty ended in another state."}, "notes": ["A learned potential took the relaxation's first steps, and DFT finished it. No distortion of lower symmetry was looked for, except any that an order of spins or orbitals brings, so the crystal may be unstable against one.", "The hull is built from a list of measured and predicted phases of these elements, in the same method. Most of those were relaxed by a learned potential and then loosely by DFT, which in a few left the potential's cell as it was.", "The states at the Fermi level are averaged over about 0.1 eV.", "A label such as Ca1 counts that element's sites, in the structure's order.", "The formation energy is relative to fcc Ca, hcp Mg and hcp Zn.", "Our list of phases has no other structure of this formula, so none was compared.", "r²SCAN can give a metal moments that are too large, or that the real one lacks, and can choose the wrong order."], "caution": "Some of these results are doubtful; see the notes after them.", "values": {"formation_energy_eV_per_atom": -0.04, "energy_above_hull_meV_per_atom": 84, "cohesive_energy_eV_per_atom": 1.96, "band_gap_eV": 0.0, "states_at_fermi_level_per_eV_per_atom": 0.72, "unenhanced_sommerfeld_coefficient_mJ_per_K2_per_mol_of_atoms": 1.71, "density_g_per_cm3": 2.12, "volume_Å3_per_atom": 34.16, "magnetic_order": "ferromagnetic", "kind_of_order_is_decided_in_this_method": false, "net_moment_μB_per_formula_unit": 2.62, "dimensions_of_bonding": 3, "is_polar": false, "nearest_neighbours_Å": {"Ca–Zn": 3.09, "Ca–Mg": 3.68}, "neighbours": {"Ca1": "4 Mg at 3.68 Å and 8 Ca at 3.77 Å [cuboctahedron]", "Ca2": "4 Zn at 3.23 Å and 6 Ca (2 at 3.59 and 4 at 3.68 Å)", "Ca3": "2 Zn at 3.09 Å (114° apart), 7 Ca (1 at 3.59, 4 at 3.68 and 2 at 3.77 Å) and 2 Mg at 3.77 Å", "Mg": "12 Ca (4 at 3.68 and 8 at 3.77 Å) [cuboctahedron]", "Zn": "8 Ca (4 at 3.09 and 4 at 3.23 Å) [cube]"}, "lowest_mixture_of_other_formulas": [{"formula": "Ca4MgZn", "space_group": "F-43m", "share_of_atoms": 0.6, "formation_energy_eV_per_atom": -0.121, "structure_is_by_analogy": true}, {"formula": "Ca2Zn", "space_group": "I4/mmm", "share_of_atoms": 0.3, "formation_energy_eV_per_atom": -0.171, "structure_is_by_analogy": true}, {"formula": "Ca", "share_of_atoms": 0.1}], "energy_above_that_mixture_meV_per_atom": 84}, "structure": {"cell": {"a": 5.202, "c": 25.25}, "sites": [["Ca", "2a", 0, 0, 0], ["Ca", "4d", 0, 0.5, 0.25], ["Ca", "8g", 0, 0.5, 0.1079], ["Mg", "2b", 0, 0, 0.5], ["Zn", "4e", 0, 0, 0.1743]], "relaxed_in": "r²SCAN", "before_relaxation": {"source": "a calculated one from the Alexandria database", "space_group": "I4/mmm", "cell": {"a": 5.194, "c": 25.481}, "sites": [["Ca", "2a", 0, 0, 0], ["Ca", "4d", 0, 0.5, 0.25], ["Ca", "8g", 0, 0.5, 0.1056], ["Mg", "2b", 0, 0, 0.5], ["Zn", "4e", 0, 0, 0.1743]]}}, "notes_on_the_results": {"notes": ["The magnetic order is undecided, since the lowest states are too close to rank with confidence."]}, "run_times": {"relaxation_and_ground_state": ["The learned potential PET-MAD, first guess at the structure, which DFT may not use (10 atoms): 9 s on 4 vCPUs (AMD EPYC).", "r²SCAN single point, 6 runs (10 atoms): from 13 s (100 k-points, light settings) to 59 s (100 k-points, spin-polarised, light settings) on 4 vCPUs (Intel Xeon), summing to 3.3 min.", "r²SCAN single point, 6 runs (20 atoms, spin-polarised, light settings): from 15 s (50 k-points) to 33 s (100 k-points) on 16 vCPUs, summing to 2.4 min.", "r²SCAN relaxation, 3 runs (spin-polarised): from 15 s (10 atoms, 100 k-points, 5 steps) to 59 s (20 atoms, 128 k-points, 4 steps) on 16 vCPUs, summing to 92 s.", "r²SCAN single point with band energies (10 atoms, 256 k-points, bands at 92 k-points, spin-polarised): 26 s on 16 vCPUs (AMD EPYC).", "Together these used 83 vCPU-minutes."]}}